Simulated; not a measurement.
{"formula": "NaLa2IrO6", "space_group": "P2_1/c", "property": "surface energy and band edges", "of": {"face": "(0 1 0)", "termination": "O, with O at 0.59 Å and La at 1.24 Å beneath it as cut"}, "method": {"name": "r²SCAN on a slab, with HSE06 for the band edges that are marked so", "program": "dft", "known_error": "Magnets with a gap are untested, and on ten faces of other crystals ionisation energies were on average 0.8 eV too low in r²SCAN and 0.4 eV off in HSE06, and up to 1.7 and 1.1 too low."}, "notes": ["The slab was started in the crystal's magnetic order, and no other was tried at the face.", "The band edges are the crystal's own, and leave out the face's states in the gap.", "The moments are sizes, for each element's outermost atoms, however deep those lie. Each is within a sphere whose radius is about 0.4 of its atom's shortest bond, so a change in that bond at the face changes the value by that alone.", "The cut isn't flat, but goes round some atoms.", "The cut breaks 17.7 La–O (2.43 to 2.90 Å) and 8.9 Na–O (2.27 to 2.34 Å) bonds per nm², for the two new faces together.", "The slab's atoms weren't shaken in DFT, so any distortion that orders the orbitals at the face may have been missed. In our tests with a U on six faces whose ions have a choice of orbitals, shaking lowered two surface energies, by 12 and 23%.", "The slab is bare and stoichiometric. A learned potential (PET-OMat) chose its cut and starting positions, from which r²SCAN relaxed it, with its middle held. A reconstruction may have been missed.", "The values leave out spin–orbit coupling.", "The remaining notes are on the crystal's structure and ground state.", "The magnetic orders were compared without spin–orbit coupling, which is strong on Ir, and can change which is lowest.", "r²SCAN can choose the wrong magnetic order, or give one to a crystal that really has none."], "caution": "Some of these results are doubtful; see the notes after them.", "values": {"surface_energy_J_per_m2": 1.2, "ionisation_energy_eV": 4.54, "electron_affinity_eV": 4.1, "ionisation_energy_hse06_eV": 5.44, "electron_affinity_hse06_eV": 3.8, "gap_at_face_eV": 0.33, "filled_surface_states_above_valence_top_eV": 0.11, "tensile_surface_stress_averaged_over_directions_N_per_m": -0.2, "outer_atoms_move_out_from_slab_middle_A": {"O": -0.19}, "moment_within_spheres_of_topmost_atoms_μB": {"Ir": 0.73}, "their_moment_within_spheres_in_the_crystal_μB": {"Ir": 0.82}}, "structure": {"cell": {"a": 5.586, "b": 5.924, "c": 9.691, "beta": 123.44}, "sites": [["Na", "2a", 0, 0, 0], ["La", "4e", 0.2293, 0.0663, 0.744], ["Ir", "2d", 0.5, 0, 0.5], ["O", "4e", 0.1552, 0.1763, 0.449], ["O", "4e", 0.2806, 0.7247, 0.4441], ["O", "4e", 0.3666, 0.0398, 0.2635]], "relaxed_in": "r²SCAN", "starting_structure": "a measured one from the Crystallography Open Database", "slab": {"atoms": 80, "thickness_A": 23.7, "surface_cell": {"a": 5.59, "b": 8.09, "gamma": 88.3}}}, "ground_state": {"method": "r²SCAN", "program": "dft", "energy_above_hull_meV_per_atom": 0, "magnetic_order": "antiferromagnetic"}, "notes_on_the_results": {"notes": ["Those differ slightly, which adds to the error of any difference between the runs, and can by itself fail a check.", "Another cut of this face gives 1.25 J/m².", "The remaining notes are on the crystal's structure and ground state.", "Without a U, the gap in r²SCAN of a compound with moments on an open d shell can be several times too narrow.", "By the formula's charges, its Ir has four 5d electrons, and in an octahedron spin–orbit coupling usually leaves such an ion with no moment (J = 0). So the real crystal may well have no moments on Ir, and no order of them. In our tests K₂OsBr₆ and Ba₂YIrO₆ kept their moments even with the coupling, though both are really non-magnetic (Warzanowski et al., doi:10.1103/PhysRevB.108.125120, 2023; and Hammerath et al., arXiv:1707.06027, 2017)."]}, "run_times": {"this_property": ["The learned potential PET-OMat, first guess at the structure, which DFT may not use (40 atoms): 8 s on 4 vCPUs (AMD EPYC).", "The learned potential PET-OMat, screening and relaxations of candidate slabs, 6 runs: from 14 s (at most 96 atoms) to 18 min (at most 200 atoms, 10 faces) on 16 vCPUs, summing to 32 min.", "r²SCAN relaxation in a fixed cell, 7 runs (spin-polarised, cell with vacuum): from 77 s (40 atoms, 12 k-points, 9 steps) to 11 min (160 atoms, 4 k-points, 8 steps) on 16 vCPUs (AMD EPYC), summing to 32 min.", "r²SCAN relaxation in a fixed cell (240 atoms, 4 k-points, spin-polarised, cell with vacuum, 7 steps): 24 min on 32 vCPUs (Intel Xeon).", "r²SCAN single point, 16 runs (spin-polarised): from 16 s (40 atoms, 6 k-points, cell with vacuum) to 14 min (240 atoms, 6 k-points, cell with vacuum) on 16 vCPUs, summing to 52 min.", "r²SCAN single point (120 atoms, 50 k-points, spin-polarised, cell with vacuum): 25 min on 32 vCPUs (Intel Xeon).", "r²SCAN single point with band energies, 6 runs (spin-polarised): from 12 s (40 atoms, 16 k-points, bands at 1 k-point) to 47 min (240 atoms, 6 k-points, bands at 14 k-points, cell with vacuum) on 16 vCPUs, summing to 81 min.", "r²SCAN single point (120 atoms, 18 k-points, spin-polarised, cell with vacuum): 1.7 h on 16 vCPUs (AMD EPYC).", "r²SCAN single point, with its SCF unconverged (120 atoms, 50 k-points, spin-polarised, cell with vacuum): 4.5 h on 32 vCPUs (Intel Xeon).", "r²SCAN single point, out of memory, 2 runs (120 atoms, 50 k-points, spin-polarised, cell with vacuum): 2 to 17 s each on 32 vCPUs (Intel Xeon).", "HSE06 single point with band energies (40 atoms, 16 k-points, bands at 2 k-points, spin-polarised): 2.0 min on 32 vCPUs (Intel Xeon).", "HSE06 single point, 3 runs (6 k-points, spin-polarised, cell with vacuum): from 2.7 min (40 atoms) to 15 min (80 atoms) on 16 vCPUs, summing to 23 min.", "Together these used 258 vCPU-hours.", "These runs were for 5 cuts of its faces together."]}}